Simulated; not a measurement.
{"formula": "Y2PdZn16", "space_group": "R3m", "property": "Bader charges", "method": {"name": "r²SCAN, with Bader's analysis of the density", "program": "our DFT code", "known_error": "In our tests on over 100 crystals, our DFT code's and VASP's mean charges of an element differed by 0.01 e in the median, and by about 0.3 e at most, in perchlorates, where our DFT code's match a calculation with all the electrons."}, "notes": ["Sites are numbered by element in the order of the structure's list, and are given only where an element's atoms differ by 0.05 e or more.", "A Bader charge is not an oxidation state: in a salt it's usually smaller, and in an alloy it also counts how the atoms share the space.", "Our own script averages the atoms' charges, and gives any maximum of the density on a bond between two like atoms of a non-metal or metalloid to those atoms.", "Electrons between the atoms, as in an electride, count as an atom's unless the density has a maximum there."], "values": {"mean_charges_e": {"Y": 1.65, "Pd": -0.75, "Zn": -0.16}, "charges_of_unlike_sites_e": {"Zn1": -0.03, "Zn2": -0.17, "Zn3": -0.09, "Zn4": -0.24, "Zn5": -0.17}, "mean_basin_volumes_Å3": {"Y": 16.3, "Pd": 18.8, "Zn": 15.1}}, "structure": {"cell": {"a": 8.855, "c": 12.984}, "sites": [["Y", "3a", 0, 0, 0], ["Y", "3a", 0, 0, 0.3271], ["Pd", "3a", 0, 0, 0.5642], ["Zn", "3a", 0, 0, 0.7654], ["Zn", "9b", 0.1641, 0.8359, 0.1482], ["Zn", "9b", 0.1653, 0.8347, 0.4947], ["Zn", "9b", 0.1714, 0.8286, 0.8427], ["Zn", "18c", 0.0412, 0.3742, 0.3276]], "relaxed_in": "r²SCAN", "starting_structure": "a calculated one from the Alexandria database"}, "ground_state": {"method": "r²SCAN", "program": "our DFT code", "energy_above_hull_meV_per_atom": 0, "magnetic_order": "none"}, "run_times": {"this_property": ["Our DFT code, r²SCAN single point with Bader charges (19 atoms, 400 k-points): 36 s on 16 vCPUs (AMD EPYC)."]}}